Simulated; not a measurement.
{"series": "A free film of polar orthorhombic (Pca2₁) Hf0.5Zr0.5O2 with (111) faces, 5 layers of cations thick, at its crystal's own lattice, with n × (H2O taken up) on each face of the cell, with 1 × (H⁺ taken off on the polarisation's positive face and H⁺ added on its negative one) in the cell", "what_changes": "the number n", "about": "These values are gathered from the members' own records, and the series may have further members that aren't given here. A pair of members is compared in the methods that have both. The methods disagree on it if two put it in opposite orders, each by more than any stated margin, and it's otherwise too close to tell if one is within that margin. Signs are counted likewise. A percentage is null where the mean size is within the margin. Agreement between methods doesn't show that they're right.", "quantities": [{"quantity": "the mean surface energy of its two faces, against free H2O at 0 K, in J/m²", "methods_and_checks": ["Single points, in VASP unless another code is named, on r²SCAN+rVV10 structures that the learned potential PET-MAD searched, at 0 K with static nuclei. One-shot HSE06 is HSE06's energy and levels on r²SCAN+rVV10's orbitals, without self-consistency. It hasn't been checked against measurements. A search with twice the effort, from another seed, found a lower form, by over 0.02 J/m², in 3 of 34 films with an ending or moved ions that keep their phase. The largest gain was 0.09 J/m², or 8% of their mean surface energy. The records give the forms so found, but a film with no such start may have missed as much."], "members": [{"member": "n = 1", "r²SCAN+rVV10": 0.963, "r²SCAN": 0.777, "PBEsol": 0.729, "LDA": 0.821, "one-shot HSE06": 0.741}, {"member": "n = 2", "r²SCAN+rVV10": 0.466, "r²SCAN": 0.337, "PBEsol": 0.289, "LDA": 0.222, "one-shot HSE06": 0.363}, {"member": "n = 3", "r²SCAN+rVV10": 0.087, "r²SCAN": 0.004, "PBEsol": -0.064, "LDA": -0.262, "one-shot HSE06": 0.084}, {"member": "n = 4", "note": "Some of its molecules are on no cation, and its levels depend on how those are turned, so they aren't compared.", "r²SCAN+rVV10": -0.307, "r²SCAN": -0.329, "PBEsol": -0.399, "LDA": -0.74, "one-shot HSE06": -0.171}], "agreement": {"margin": 0.02, "all methods": {"on_each_member's_sign": {"agree": 3, "disagree": 1}, "on_each_pair's_order": {"agree": 6, "disagree": 0}}, "r²SCAN against r²SCAN+rVV10": {"on_each_member's_sign": {"agree": 3, "disagree": 0, "too_close_to_tell": 1}, "on_each_pair's_order": {"agree": 6, "disagree": 0}, "mean_difference": -0.105, "mean_absolute_difference_as_percent_of_the_mean_size": 23.0, "mean_absolute_difference_in_changes_between_members_as_percent_of_their_mean_size": 12.8}, "PBEsol against r²SCAN+rVV10": {"on_each_member's_sign": {"agree": 3, "disagree": 1}, "on_each_pair's_order": {"agree": 6, "disagree": 0}, "mean_difference": -0.164, "mean_absolute_difference_as_percent_of_the_mean_size": 35.9, "mean_absolute_difference_in_changes_between_members_as_percent_of_their_mean_size": 10.8}, "LDA against r²SCAN+rVV10": {"on_each_member's_sign": {"agree": 3, "disagree": 1}, "on_each_pair's_order": {"agree": 6, "disagree": 0}, "mean_difference": -0.292, "mean_absolute_difference_as_percent_of_the_mean_size": 64.1, "mean_absolute_difference_in_changes_between_members_as_percent_of_their_mean_size": 23.3}, "one-shot HSE06 against r²SCAN+rVV10": {"on_each_member's_sign": {"agree": 4, "disagree": 0}, "on_each_pair's_order": {"agree": 6, "disagree": 0}, "mean_difference": -0.048, "mean_absolute_difference_as_percent_of_the_mean_size": 25.5, "mean_absolute_difference_in_changes_between_members_as_percent_of_their_mean_size": 28.0}}}, {"quantity": "the film's energy over the compound's usual crystal, against free H2O at 0 K, in meV per cation", "methods_and_checks": ["Single points, in VASP unless another code is named, on r²SCAN+rVV10 structures that the learned potential PET-MAD searched, at 0 K with static nuclei. One-shot HSE06 is HSE06's energy and levels on r²SCAN+rVV10's orbitals, without self-consistency. It hasn't been checked against measurements. A search with twice the effort, from another seed, found a lower form, by over 0.02 J/m², in 3 of 34 films with an ending or moved ions that keep their phase. The largest gain was 0.09 J/m², or 8% of their mean surface energy. The records give the forms so found, but a film with no such start may have missed as much."], "members": [{"member": "n = 1", "r²SCAN+rVV10": 311.4, "r²SCAN": 274.7, "PBEsol": 261.6, "LDA": 275.8, "one-shot HSE06": 276.0}, {"member": "n = 2", "r²SCAN+rVV10": 170.7, "r²SCAN": 150.2, "PBEsol": 137.1, "LDA": 106.3, "one-shot HSE06": 169.1}, {"member": "n = 3", "r²SCAN+rVV10": 63.2, "r²SCAN": 55.9, "PBEsol": 37.0, "LDA": -31.0, "one-shot HSE06": 89.8}, {"member": "n = 4", "note": "Some of its molecules are on no cation, and its levels depend on how those are turned, so they aren't compared.", "r²SCAN+rVV10": -48.3, "r²SCAN": -38.5, "PBEsol": -57.7, "LDA": -166.2, "one-shot HSE06": 17.7}], "agreement": {"margin": 3.0, "all methods": {"on_each_member's_sign": {"agree": 2, "disagree": 2}, "on_each_pair's_order": {"agree": 6, "disagree": 0}}, "r²SCAN against r²SCAN+rVV10": {"on_each_member's_sign": {"agree": 4, "disagree": 0}, "on_each_pair's_order": {"agree": 6, "disagree": 0}, "mean_difference": -13.7, "mean_absolute_difference_as_percent_of_the_mean_size": 12.5, "mean_absolute_difference_in_changes_between_members_as_percent_of_their_mean_size": 12.9}, "PBEsol against r²SCAN+rVV10": {"on_each_member's_sign": {"agree": 4, "disagree": 0}, "on_each_pair's_order": {"agree": 6, "disagree": 0}, "mean_difference": -29.7, "mean_absolute_difference_as_percent_of_the_mean_size": 20.0, "mean_absolute_difference_in_changes_between_members_as_percent_of_their_mean_size": 10.8}, "LDA against r²SCAN+rVV10": {"on_each_member's_sign": {"agree": 3, "disagree": 1}, "on_each_pair's_order": {"agree": 6, "disagree": 0}, "mean_difference": -78.0, "mean_absolute_difference_as_percent_of_the_mean_size": 52.6, "mean_absolute_difference_in_changes_between_members_as_percent_of_their_mean_size": 23.3}, "one-shot HSE06 against r²SCAN+rVV10": {"on_each_member's_sign": {"agree": 3, "disagree": 1}, "on_each_pair's_order": {"agree": 6, "disagree": 0}, "mean_difference": 13.9, "mean_absolute_difference_as_percent_of_the_mean_size": 21.8, "mean_absolute_difference_in_changes_between_members_as_percent_of_their_mean_size": 28.0}}}, {"quantity": "the film's gap, in eV", "methods_and_checks": ["Single points, in VASP unless another code is named, on r²SCAN+rVV10 structures that the learned potential PET-MAD searched, at 0 K with static nuclei. One-shot HSE06 is HSE06's energy and levels on r²SCAN+rVV10's orbitals, without self-consistency. The crystals' ionisation energies in HSE06, one-shot or self-consistent, against 9 from photoemission on oxides and GaN: 7% off on average (our mark is 10%), and 3 are too large in size; the changes between them are 71% off (mark 50%), and 24 of 27 go the right way. This missed our marks. A search with twice the effort, from another seed, found a lower form, by over 0.02 J/m², in 3 of 34 films with an ending or moved ions that keep their phase. The largest gain was 0.09 J/m², or 8% of their mean surface energy. The records give the forms so found, but a film with no such start may have missed as much. With hydrogen on the faces, the levels depend on which of several nearly tied arrangements is lowest. In 33 of our first 94 watered films with several forms, those within 0.1 eV of each other differed by over 0.5 eV in the vacuum's step, and by up to 1.9 eV, or 30% of an ionisation energy. One-shot gaps are wider than self-consistent ones by 10% in TiO2, 32% in CeO2, and within 5% of them in our other compounds that had both."], "members": [{"member": "n = 1", "r²SCAN+rVV10": 4.11, "one-shot HSE06": 5.35}, {"member": "n = 2", "r²SCAN+rVV10": 4.56, "one-shot HSE06": 5.78}, {"member": "n = 3", "r²SCAN+rVV10": 4.42, "one-shot HSE06": 5.68}, {"member": "n = 4", "note": "Some of its molecules are on no cation, and its levels depend on how those are turned, so they aren't compared."}], "agreement": {"margin": 0.05, "one-shot HSE06 against r²SCAN+rVV10": {"on_each_member's_sign": {"agree": 3, "disagree": 0}, "on_each_pair's_order": {"agree": 3, "disagree": 0}, "mean_difference": 1.24, "mean_absolute_difference_as_percent_of_the_mean_size": 28.4, "mean_absolute_difference_in_changes_between_members_as_percent_of_their_mean_size": 8.9}}}, {"quantity": "the crystal's ionisation energy through the film's faces, as their mean, in eV", "methods_and_checks": ["Single points, in VASP unless another code is named, on r²SCAN+rVV10 structures that the learned potential PET-MAD searched, at 0 K with static nuclei. One-shot HSE06 is HSE06's energy and levels on r²SCAN+rVV10's orbitals, without self-consistency. The crystals' ionisation energies in HSE06, one-shot or self-consistent, against 9 from photoemission on oxides and GaN: 7% off on average (our mark is 10%), and 3 are too large in size; the changes between them are 71% off (mark 50%), and 24 of 27 go the right way. This missed our marks. A search with twice the effort, from another seed, found a lower form, by over 0.02 J/m², in 3 of 34 films with an ending or moved ions that keep their phase. The largest gain was 0.09 J/m², or 8% of their mean surface energy. The records give the forms so found, but a film with no such start may have missed as much. With hydrogen on the faces, the levels depend on which of several nearly tied arrangements is lowest. In 33 of our first 94 watered films with several forms, those within 0.1 eV of each other differed by over 0.5 eV in the vacuum's step, and by up to 1.9 eV, or 30% of an ionisation energy. One-shot gaps are wider than self-consistent ones by 10% in TiO2, 32% in CeO2, and within 5% of them in our other compounds that had both."], "members": [{"member": "n = 1", "r²SCAN+rVV10": 6.63, "one-shot HSE06": 7.38}, {"member": "n = 2", "r²SCAN+rVV10": 6.23, "one-shot HSE06": 6.98}, {"member": "n = 3", "r²SCAN+rVV10": 6.58, "one-shot HSE06": 7.33}, {"member": "n = 4", "note": "Some of its molecules are on no cation, and its levels depend on how those are turned, so they aren't compared."}], "agreement": {"margin": 0.05, "one-shot HSE06 against r²SCAN+rVV10": {"on_each_member's_sign": {"agree": 3, "disagree": 0}, "on_each_pair's_order": {"agree": 2, "disagree": 0, "too_close_to_tell": 1}, "mean_difference": 0.75, "mean_absolute_difference_as_percent_of_the_mean_size": 11.6, "mean_absolute_difference_in_changes_between_members_as_percent_of_their_mean_size": 0.0}}}, {"quantity": "the energy of the change from the bare film, against free H2O at 0 K, in eV for the whole cell", "methods_and_checks": ["Single points, in VASP unless another code is named, on r²SCAN+rVV10 structures that the learned potential PET-MAD searched, at 0 K with static nuclei. One-shot HSE06 is HSE06's energy and levels on r²SCAN+rVV10's orbitals, without self-consistency. It hasn't been checked against measurements. A search with twice the effort, from another seed, found a lower form, by over 0.02 J/m², in 3 of 34 films with an ending or moved ions that keep their phase. The largest gain was 0.09 J/m², or 8% of their mean surface energy. The records give the forms so found, but a film with no such start may have missed as much."], "members": [{"member": "n = 1", "r²SCAN+rVV10": -3.965, "r²SCAN": -3.608, "PBEsol": -3.522, "LDA": -4.36, "one-shot HSE06": -3.142}, {"member": "n = 2", "r²SCAN+rVV10": -6.779, "r²SCAN": -6.098, "PBEsol": -6.014, "LDA": -7.75, "one-shot HSE06": -5.28}, {"member": "n = 3", "r²SCAN+rVV10": -8.928, "r²SCAN": -7.984, "PBEsol": -8.015, "LDA": -10.496, "one-shot HSE06": -6.865}, {"member": "n = 4", "note": "Some of its molecules are on no cation, and its levels depend on how those are turned, so they aren't compared.", "r²SCAN+rVV10": -11.158, "r²SCAN": -9.872, "PBEsol": -9.908, "LDA": -13.201, "one-shot HSE06": -8.308}], "agreement": {"margin": 0.03, "all methods": {"on_each_member's_sign": {"agree": 4, "disagree": 0}, "on_each_pair's_order": {"agree": 6, "disagree": 0}}, "r²SCAN against r²SCAN+rVV10": {"on_each_member's_sign": {"agree": 4, "disagree": 0}, "on_each_pair's_order": {"agree": 6, "disagree": 0}, "mean_difference": 0.817, "mean_absolute_difference_as_percent_of_the_mean_size": 10.6, "mean_absolute_difference_in_changes_between_members_as_percent_of_their_mean_size": 12.9}, "PBEsol against r²SCAN+rVV10": {"on_each_member's_sign": {"agree": 4, "disagree": 0}, "on_each_pair's_order": {"agree": 6, "disagree": 0}, "mean_difference": 0.843, "mean_absolute_difference_as_percent_of_the_mean_size": 10.9, "mean_absolute_difference_in_changes_between_members_as_percent_of_their_mean_size": 10.8}, "LDA against r²SCAN+rVV10": {"on_each_member's_sign": {"agree": 4, "disagree": 0}, "on_each_pair's_order": {"agree": 6, "disagree": 0}, "mean_difference": -1.24, "mean_absolute_difference_as_percent_of_the_mean_size": 16.1, "mean_absolute_difference_in_changes_between_members_as_percent_of_their_mean_size": 23.4}, "one-shot HSE06 against r²SCAN+rVV10": {"on_each_member's_sign": {"agree": 4, "disagree": 0}, "on_each_pair's_order": {"agree": 6, "disagree": 0}, "mean_difference": 1.81, "mean_absolute_difference_as_percent_of_the_mean_size": 23.5, "mean_absolute_difference_in_changes_between_members_as_percent_of_their_mean_size": 28.0}}}, {"quantity": "the mean surface stress, in N/m", "methods_and_checks": ["Single points, in VASP unless another code is named, on r²SCAN+rVV10 structures that the learned potential PET-MAD searched, at 0 K with static nuclei. One-shot HSE06 is HSE06's energy and levels on r²SCAN+rVV10's orbitals, without self-consistency. It hasn't been checked against measurements. A search with twice the effort, from another seed, found a lower form, by over 0.02 J/m², in 3 of 34 films with an ending or moved ions that keep their phase. The largest gain was 0.09 J/m², or 8% of their mean surface energy. The records give the forms so found, but a film with no such start may have missed as much."], "members": [{"member": "n = 1", "r²SCAN+rVV10": 3.5}, {"member": "n = 2", "r²SCAN+rVV10": 1.92}, {"member": "n = 3", "r²SCAN+rVV10": 1.01}, {"member": "n = 4", "note": "Some of its molecules are on no cation, and its levels depend on how those are turned, so they aren't compared.", "r²SCAN+rVV10": 0.95}]}, {"quantity": "the vacuum's level beside the polarisation's negative face, over that beside its positive one, in eV", "methods_and_checks": ["Single points, in VASP unless another code is named, on r²SCAN+rVV10 structures that the learned potential PET-MAD searched, at 0 K with static nuclei. One-shot HSE06 is HSE06's energy and levels on r²SCAN+rVV10's orbitals, without self-consistency. It hasn't been checked against measurements. A search with twice the effort, from another seed, found a lower form, by over 0.02 J/m², in 3 of 34 films with an ending or moved ions that keep their phase. The largest gain was 0.09 J/m², or 8% of their mean surface energy. The records give the forms so found, but a film with no such start may have missed as much. With hydrogen on the faces, the levels depend on which of several nearly tied arrangements is lowest. In 33 of our first 94 watered films with several forms, those within 0.1 eV of each other differed by over 0.5 eV in the vacuum's step, and by up to 1.9 eV, or 30% of an ionisation energy."], "members": [{"member": "n = 1", "r²SCAN+rVV10": -0.68, "r²SCAN": -0.67, "PBEsol": -0.66, "LDA": -0.68}, {"member": "n = 2", "r²SCAN+rVV10": 0.06, "r²SCAN": 0.07, "PBEsol": 0.03, "LDA": 0.02}, {"member": "n = 3", "r²SCAN+rVV10": -0.99, "r²SCAN": -0.99, "PBEsol": -0.89, "LDA": -0.87}], "agreement": {"margin": 0.05, "all methods": {"on_each_member's_sign": {"agree": 2, "disagree": 0, "too_close_to_tell": 1}, "on_each_pair's_order": {"agree": 3, "disagree": 0}}, "r²SCAN against r²SCAN+rVV10": {"on_each_member's_sign": {"agree": 3, "disagree": 0}, "on_each_pair's_order": {"agree": 3, "disagree": 0}, "mean_difference": 0.00667, "mean_absolute_difference_as_percent_of_the_mean_size": 1.2, "mean_absolute_difference_in_changes_between_members_as_percent_of_their_mean_size": 1.0}, "PBEsol against r²SCAN+rVV10": {"on_each_member's_sign": {"agree": 2, "disagree": 0, "too_close_to_tell": 1}, "on_each_pair's_order": {"agree": 3, "disagree": 0}, "mean_difference": 0.03, "mean_absolute_difference_as_percent_of_the_mean_size": 8.7, "mean_absolute_difference_in_changes_between_members_as_percent_of_their_mean_size": 12.4}, "LDA against r²SCAN+rVV10": {"on_each_member's_sign": {"agree": 2, "disagree": 0, "too_close_to_tell": 1}, "on_each_pair's_order": {"agree": 3, "disagree": 0}, "mean_difference": 0.0267, "mean_absolute_difference_as_percent_of_the_mean_size": 9.2, "mean_absolute_difference_in_changes_between_members_as_percent_of_their_mean_size": 15.2}}}, {"quantity": "the polar shift in the film's middle, as a percentage of the crystal's", "methods_and_checks": ["Single points, in VASP unless another code is named, on r²SCAN+rVV10 structures that the learned potential PET-MAD searched, at 0 K with static nuclei. One-shot HSE06 is HSE06's energy and levels on r²SCAN+rVV10's orbitals, without self-consistency. It hasn't been checked against measurements. A search with twice the effort, from another seed, found a lower form, by over 0.02 J/m², in 3 of 34 films with an ending or moved ions that keep their phase. The largest gain was 0.09 J/m², or 8% of their mean surface energy. The records give the forms so found, but a film with no such start may have missed as much. With hydrogen on the faces, the levels depend on which of several nearly tied arrangements is lowest. In 33 of our first 94 watered films with several forms, those within 0.1 eV of each other differed by over 0.5 eV in the vacuum's step, and by up to 1.9 eV, or 30% of an ionisation energy."], "members": [{"member": "n = 1", "r²SCAN+rVV10": 104.0}, {"member": "n = 2", "r²SCAN+rVV10": 105.0}, {"member": "n = 3", "r²SCAN+rVV10": 102.0}, {"member": "n = 4", "note": "Some of its molecules are on no cation, and its levels depend on how those are turned, so they aren't compared.", "r²SCAN+rVV10": 105.0}]}]}